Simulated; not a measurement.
{"formula": "Ga5As2PS3", "space_group": "Pmm2", "property": "electronic permittivity and Born charges", "method": {"name": "HSE06 perturbation theory, with the ions held, on the structure from r²SCAN", "program": "dft", "known_error": "In our tests of HSE06 on 19 crystals without moments, the electronic permittivity was typically 2% from the measured one, and at worst 35% too low."}, "notes": ["The indices and the reflectance, at normal incidence, hold well below the gap and above the vibrations, and the polarisability is by Clausius and Mossotti's relation. A single permittivity is a mean over directions, and the single index and the reflectance follow from the mean electronic permittivity. The principal indices are listed lowest first, and the birefringence is their spread.", "Tensors have x along a and y in the plane of a and b, and a Born tensor is that of the atom at its site's listed position, with a row for each direction of the field. An element's sites are numbered in the structure's order.", "The structure's stability wasn't tested in HSE06.", "The remaining notes are on the crystal's structure and ground state.", "The gap in r²SCAN is typically 20 to 30% too narrow, by our tests."], "caution": "Some of these results are doubtful; see the notes after them.", "values": {"electronic_permittivity": 7.23, "refractive_index": 2.69, "principal_refractive_indices": [2.65, 2.689, 2.728], "birefringence": 0.077, "reflectance_below_the_gap": 0.21, "electronic_polarisability_Å3_per_formula_unit": 39.6, "electronic_permittivity_tensor": [[7.44, 0, 0], [0, 7.03, 0], [0, 0, 7.23]], "born_charges_e": [{"site": "Ga1", "mean": 1.94, "tensor": [[2.12, 0, 0], [0, 1.62, 0], [0, 0, 2.07]]}, {"site": "Ga2", "mean": 2.82, "tensor": [[2.92, 0, 0], [0, 3.36, -0.68], [0, 0.82, 2.19]]}, {"site": "Ga3", "mean": 2.18, "tensor": [[2.21, 0, 0], [0, 1.85, 0], [0, -0.04, 2.48]]}, {"site": "As", "mean": -1.73, "tensor": [[-1.75, 0, 0], [0, -1.59, -0.04], [0, -0.23, -1.85]]}, {"site": "P", "mean": -2.02, "tensor": [[-2.28, 0, 0], [0, -1.63, 0], [0, 0, -2.16]]}, {"site": "S1", "mean": -2.02, "tensor": [[-1.02, 0, 0], [0, -3.72, 0], [0, 0, -1.32]]}, {"site": "S2", "mean": -2.22, "tensor": [[-2.79, 0, 0], [0, -1.76, 0.75], [0, 0.46, -2.11]]}]}, "structure": {"cell": {"a": 3.853, "b": 11.556, "c": 5.521}, "sites": [["Ga", "1a", 0, 0, 0], ["Ga", "2g", 0, 0.3448, 0.0127], ["Ga", "2h", 0.5, 0.1686, 0.4881], ["As", "2g", 0, 0.174, 0.7508], ["P", "1c", 0.5, 0, 0.2465], ["S", "1b", 0, 0.5, 0.7801], ["S", "2h", 0.5, 0.3373, 0.2628]], "relaxed_in": "r²SCAN", "starting_structure": "a calculated one, made by putting other elements into a structure from the Materials Project or the Crystallography Open Database and relaxing it with the learned potential PET-OMat"}, "ground_state": {"method": "r²SCAN", "program": "dft", "energy_above_hull_meV_per_atom": 17, "magnetic_order": "none"}, "notes_on_the_results": {"notes": ["Those differ slightly, which adds to the error of any difference between the runs, and can by itself fail a check.", "The field's first k-mesh was too coarse, so HSE06's response is from a finer one."]}, "run_times": {"this_property": ["HSE06 single point (11 atoms, 24 k-points): 16 s on 16 vCPUs (AMD EPYC).", "HSE06 DFPT permittivity and Born charges with their ground state (11 atoms, 24 k-points): 12 min on 16 vCPUs (AMD EPYC).", "r²SCAN DFPT permittivity and Born charges with their ground state (11 atoms, 24 k-points): 2.5 min on 4 vCPUs (AMD EPYC).", "r²SCAN DFPT permittivity and Born charges with their ground state (11 atoms, 64 k-points, 512-point k-mesh for the density and further k-points of its own for the field's response): 43 s on 16 vCPUs (AMD EPYC).", "HSE06 DFPT permittivity and Born charges with their ground state (11 atoms, 72 k-points, further k-points of its own for the field's response): 4.9 min on 32 vCPUs (AMD EPYC).", "Together these used 6.2 vCPU-hours."]}}